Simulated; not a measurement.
{"film": "amorphous In₂O₃", "defect": "one H in an oxygen vacancy", "method": "Plane-wave PAW DFT in VASP 6.6.1, with the potentials In_d, Ga_d_GW, Zn, O and H, at 450 eV, in a periodic amorphous cell of about 72 metal atoms, made self-consistent at the one k-point (¼, ¼, ¼). Each run begins with a rough one in PBEsol, which in a charged cell gives a BRMIX warning, as it starts from neutral atoms. Every run is a single point at a structure that r²SCAN relaxed in our DFT code, in a cell that a learned potential had quenched. A defect's structure is a minimum from a search about one site. It needn't be the lowest there, nor its charge the stable one. The cell has one defect for about 100 O, and a uniform background cancels any charge. Its O are matched to the perfect film's by the least movement, which also names any vacant site, and a distance from the defect is from the nearest of that site and its H. r²SCAN and LAK are meta-GGAs, and HSE06 is a screened hybrid. A quadrupole coupling, as NMR sees it, is C_Q = eQV_zz/h, where V_zz is the largest principal value in size of the electric field gradient at the nucleus, with the atoms at rest and no spin. η is that tensor's asymmetry, from 0 to 1, and near 1 the sign of C_Q means little. Q is 2.85783 for ²H, −25.58 for ¹⁷O, 772 for ¹¹⁵In, 107 for ⁷¹Ga and 122 for ⁶⁷Zn, in mb (Pyykkö, Mol. Phys. 116, 1328, 2018), the last good to 8%. The cores are frozen, so their polarisation is left out. The atoms described are any H, any hydroxyl's O, the nearest metal to any H on metal and, where electrons are trapped, the nearby metal or pair of metals whose spheres gain most s electrons in r²SCAN. Beside an H, those must also match the metals that hold the electrons in our DFT code. If that leaves no O or no metal, the most changed one is added, which is that within 4 Å whose 1s level the defect moves most, up or down. In, Ga and Zn count as bonded to O within 2.65, 2.35 and 2.5 Å, and to H within 2.45, 2.2 and 2.25, and H to O within 1.3.", "film's_making": "The film is modelled by 7 cubic, periodic and stoichiometric cells of 180 atoms, with no surface and no hydrogen of their own. A learned potential cooled each from a melt, at 30 K/ps from 1,900 to 700 K, at no pressure. Most compositions were cooled more slowly, but those like this one then tend to crystallise. 5 more of this film's cells were dropped for beginning to crystallise. r²SCAN relaxed the cells to zero pressure, though a cube keeps a shear stress of about 1 GPa, and aged them: it put a vacancy (neutral, and +2) or a proton at each O, or a hydride beside each metal atom, relaxed, undid that and relaxed again, and kept any form that was over 0.04 eV lower with no O–O or metal–metal bond. A wider search can still find lower ones. A sputtered or ALD film isn't made so, and its structure may differ.", "known_errors": "Against PySCF's r²SCAN with all electrons in 11 small molecules, the gradients at In, Ga and Zn were on average 10 to 12% too small with the usual potentials, and 2 to 4% with semicore ones, which free the next s and p shells. With either they were about 4% too small at O, and 3% too large at H. In four cells of amorphous InGaZnO₄, semicore potentials raised In's by 10%, Ga's by 9% and Zn's by 4%. No value here is corrected for that. In five defects' cells with the usual potentials, a cutoff of 600 eV or four k-points moved an element's in r²SCAN by under 1% on average. No larger cell was tried, and no second code has repeated a film.", "lab_check": "Against seven measured couplings of Zn, Ga and O in crystalline oxides and hydroxides, r²SCAN's median miss was 20%, which misses our bar of 15%, LAK's 20% and HSE06's 18%. r²SCAN's were 20 to 26% too small at three Ga, 43% at the one Zn, and up to 17% too large at three O. With semicore potentials, which we tried afterwards, its median miss was 18%. We found none at In or H, or in a film.", "series": "Quadrupole couplings: single H atoms in oxygen vacancies in amorphous In₂O₃", "cell": {"name": "cell 6, site 176", "atoms_with_no_defect": "In72 O108", "side_Å": 13.45, "film's_density_g/cm³": 6.77}, "charge": "+1", "hydrogen_is": "H on metal", "metals_about_the_vacant_site_in_the_perfect_film": "In4", "atoms_within_4_Å_of_the_defect_or_described_below,_by_their_numbers_in_this_cell,_xyz_in_Å": "the vacant site: 0.00 0.04 -0.26; H 179: 0.00 0.00 0.00; In 48: -0.41 -0.66 1.62; O 101: 0.70 0.57 -2.46; In 42: -0.28 2.15 -1.34; In 60: 2.03 -0.75 -1.44; In 23: -1.00 -0.86 -2.51; O 153: 0.51 -2.17 -1.84; O 149: -2.03 0.89 -2.02; O 97: 1.74 0.14 2.26; O 94: -2.69 -0.49 1.23; O 158: 1.16 2.84 -0.01; O 119: -0.28 -2.85 1.05; O 125: -1.79 2.50 0.33; O 143: -0.76 0.96 3.07; O 109: 3.34 0.47 -0.41; O 98: -2.32 -2.15 -1.33; In 54: 2.68 1.80 1.10; In 13: -3.28 1.05 -0.25; O 113: 2.72 -2.20 0.33; In 67: -0.86 -3.62 -0.87; O 106: -0.78 -1.74 3.45", "nuclei": [{"nucleus": "²H of atom 179", "is": "an H on metal", "neighbours_(and_how_many_O_each_metal_has)": "In at 1.80 Å (5 O); nearest O at 2.62 and 2.85 Å", "C_Q_MHz": {"r²SCAN": 0.051, "LAK": 0.053, "HSE06": 0.051}, "η": {"r²SCAN": 0.09, "LAK": 0.09, "HSE06": 0.1}}, {"nucleus": "¹⁷O of atom 101", "is": "the most changed O within 4 Å", "neighbours_(and_how_many_O_each_metal_has)": "In at 2.13 Å (6 O), In at 2.17 Å (6 O), In at 2.21 Å (5 O), In at 2.31 Å (6 O)", "from_the_defect_Å": 2.37, "in_the_perfect_film": "In at 2.17 Å (5 O), In at 2.18 Å (6 O), In at 2.25 Å (6 O), In at 2.31 Å (7 O)", "moved_from_there_Å": 0.3, "in_the_perfect_film_in_r²SCAN": {"C_Q_MHz": -1.79, "η": 0.44}, "C_Q_MHz": {"r²SCAN": 1.1, "LAK": 0.98, "HSE06": 1.22}, "η": {"r²SCAN": 0.24, "LAK": 0.28, "HSE06": 0.21}}, {"nucleus": "¹¹⁵In of atom 48", "is": "the nearest metal to an H on metal", "neighbours": "O at 2.15, 2.20, 2.26, 2.32 and 2.38 Å; H at 1.80 Å; nearest metal In at 3.33 Å", "from_the_defect_Å": 1.8, "in_the_perfect_film": "O at 2.05, 2.17, 2.20, 2.26, 2.30 and 2.39 Å; nearest metal In at 3.33 Å", "moved_from_there_Å": 0.03, "in_the_perfect_film_in_r²SCAN": {"C_Q_MHz": -266, "η": 0.64}, "C_Q_MHz": {"r²SCAN": -330, "LAK": -327, "HSE06": -344}, "η": {"r²SCAN": 0.57, "LAK": 0.57, "HSE06": 0.57}}], "other_atoms_within_4_Å": {"columns": "the atom (and its neighbours), its distance from the defect in Å, C_Q in MHz in the perfect film in r²SCAN, the same here in r²SCAN, LAK and HSE06, and η here in r²SCAN", "rows": ["In 42 (6 O, was 7 O) 2.39 158 168 168 176 0.77", "In 60 (6 O) 2.48 -198 322 319 338 0.72", "In 23 (5 O, was 6 O) 2.62 -171 165 163 174 0.64", "O 153 (In4) 2.76 3.42 3.90 3.60 4.13 0.20", "O 149 (In4) 2.82 2.14 1.82 1.71 1.90 0.90", "O 97 (In4) 2.85 -1.64 -1.67 -1.47 -1.86 0.39", "O 94 (In4) 3.00 -1.04 -0.99 -0.89 -1.08 0.56", "O 158 (In4) 3.04 2.07 2.14 1.96 2.26 0.59", "O 119 (In4) 3.04 0.92 1.10 1.04 1.15 0.64", "O 125 (In4) 3.10 -1.50 -1.74 -1.61 -1.84 0.60", "O 143 (In4) 3.30 -1.48 -1.45 -1.42 -1.49 0.32", "O 109 (In3) 3.37 3.85 4.04 3.74 4.29 0.34", "O 98 (In4) 3.37 -1.08 -1.26 -1.22 1.28 0.93", "In 54 (6 O) 3.41 133 126 126 131 0.43", "In 13 (6 O) 3.44 152 137 135 144 0.69", "O 113 (In4) 3.52 -0.97 -1.17 -1.03 -1.35 0.54", "In 67 (6 O) 3.81 155 170 167 178 0.49", "O 106 (In4) 3.94 -1.74 -1.73 -1.67 -1.77 0.82"]}, "run_times": ["r²SCAN ground state, with core levels and field gradients, in VASP, 2 runs (180 atoms): 550 to 607 s each on 16 vCPUs (AMD EPYC).", "LAK ground state, with core levels and field gradients, in VASP (180 atoms): 697 s on 16 vCPUs (Intel Xeon).", "HSE06 ground state, with core levels and field gradients, in VASP (180 atoms): 3,901 s on 16 vCPUs (AMD EPYC)."]}